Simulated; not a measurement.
{"formula": "LaFe2Si2", "space_group": "I4/mmm", "property": "magnetic ground state among collinear orders", "method": {"name": "r²SCAN", "program": "dft", "known_error": "On metals of V to Ni other than oxides and halides in our tests, it told rightly whether a magnet has a net moment or is an antiferromagnet in 82 of 96, made strong magnets' net moments 14% too large on average, and gave moments to 13 of 22 that have no magnetic order. Its competing phases and elements may have used one too. Put on one zero, their energies agreed within 0.13 meV per atom in nine of ten, but about one magnetic run in fifty ended in another state."}, "notes": ["The moments are spins alone, and a site's is that within a sphere whose radius is about 0.4 of its atom's shortest bond.", "r²SCAN puts the magnetic metals Cr, Fe and Co too low in energy beside many of their compounds, so one that has been made can seem unstable, most of all where that element is among its competing phases.", "r²SCAN can give a metal moments that are too large, or that the real one lacks, and can choose the wrong order."], "caution": "Some of these results are doubtful; see the notes after them.", "structure": {"cell": {"a": 4.116, "c": 10.124}, "sites": [["La", "2a", 0, 0, 0], ["Fe", "4d", 0, 0.5, 0.25], ["Si", "4e", 0, 0, 0.3687]], "relaxed_in": "r²SCAN", "starting_structure": "a calculated one from the Materials Project"}, "values": {"magnetic_order": "antiferromagnetic", "kind_of_order_is_decided_in_this_method": true, "net_moment_μB_per_formula_unit": 0.0, "site_moments_μB": {"Fe": [2.43, -2.43]}, "list_of_orders": [{"order": "the ground state's order (spins opposed in half of the Fe–Fe pairs at 2.91 Å and none at 5.06 Å)", "energy_meV_per_magnetic_atom": -82}, {"order": "spins opposed in half of the Fe–Fe pairs at 2.91 Å and all at 5.06 Å", "energy_meV_per_magnetic_atom": -78}, {"order": "spins opposed in all of the Fe–Fe pairs at 2.91 Å and none at 5.06 Å", "energy_meV_per_magnetic_atom": -15.9}, {"order": "parallel spins", "energy_meV_per_magnetic_atom": 0}]}, "measured": ["Measurements find no magnetic order, down to 5 K, by magnetometry, on a polycrystal (Felner et al., arXiv:1311.1984, 2013)."], "ground_state": {"method": "r²SCAN", "program": "dft", "energy_above_hull_meV_per_atom": 26}, "notes_on_the_results": {"notes": ["By their coarse meshes of k-points, the list's energies can be several meV off.", "Spins are opposed in half of the Fe–Fe pairs at 2.91 Å and in all at 4.12 Å. The spins form alternating (110) layers, 2.9 Å apart.", "This is the lowest state found from 22 collinear starts. The list's distances and energies, per Fe, are from rougher runs with fewer k-points, on one structure close to the final one. With the two compared states relaxed and with the full k-points, this state lies 11.7 meV per Fe below parallel spins. The list leaves out further states, from +3.3 up.", "Parallel spins gain 147 meV per Fe over the state without moments, to which they first led, when they are relaxed from the opposed order's symmetrised structure and larger moments. That shifts atoms by up to 0.28 Å, and the gain includes any tilts or other moves that come with it. The comparison of the orders is with that state.", "In its magnetic order, a distortion strains the crystal by up to 1.6%, which is averaged out in the structure that is given."]}}